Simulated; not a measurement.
{"property": "how strain changes a point defect's energies", "host": "L1₂ Al3Sc", "formula": "Al3Sc", "defect": "Rh on a site of Al", "symbol": "Rh_Al", "method": "Plane-wave PAW DFT, in a supercell of 108 sites with 6×6×6 k-points, Methfessel–Paxton smearing of 0.2 eV and the defect's own symmetry, at 0 K and without vibrations, dispersion or spin–orbit coupling. It started on that site and was rattled and relaxed, and no other site was searched. PBEsol relaxed the atoms to 0.005 eV/Å without strain, and to 0.01 at each strain of the series. r²SCAN and RPBE each moved the atoms again, without strain. Each method has its own lattice and elastic constants, and its cutoff's middle is 390 eV in PBEsol, 450 eV in r²SCAN and 390 eV in RPBE. Each relaxed cell was searched for lower electronic states of that symmetry. A strained one starts from the unstrained structure and magnetic order, so another form may come lower under strain. Dipoles come from the stress less the perfect supercell's, averaged over the defect's own symmetry.", "known_error": "On about 4×4×4 k-points the main method (PBEsol, or RPBE in Fe, Co and Ni) missed 63 measured volumes of solutes and vacancies in elemental metals by just over 25% of their mean size on average, with every clear sign right, which narrowly fails a mark that was set beforehand. It was worst in iron and for both vacancies that were checked, whose contractions came out about twice the measured ones. No compound was checked. The series' departures from straight lines depend on the k-mesh, and are unsure.", "definitions": "Strain and stress are positive in tension. The conventional cell's a lies along x and its b in the plane of x and y, and tensors are listed as xx, yy, zz, yz, xz and xy. The elastic dipole is minus the formation energy's slope in the strain, with the atoms' chemical potentials fixed. The relaxation volume is that energy's slope in the pressure, where 1 Å³ is 6.24 meV/GPa. It's the crystal's change of volume at a fixed number of sites. An atom's listed neighbours are only its nearest, and may leave out bonds that are over about a tenth longer. Under biaxial strain the crystal is a film on the named plane with a free face, and under uniaxial stress a bar along the named direction with free sides, both by linear elasticity. Slopes are for the printed orientation under each equivalent plane or direction. The series takes at each sign the one that lowers the energy most, as if the defect could turn.", "notes": [], "host_crystal": {"space_group": "Pm-3m", "a_b_c_Å": {"PBEsol": [4.071, 4.071, 4.071], "r²SCAN": [4.086, 4.086, 4.086], "RPBE": [4.138, 4.138, 4.138]}, "volume_per_atom_Å3": {"PBEsol": 16.87, "r²SCAN": 17.06, "RPBE": 17.71}, "bulk_modulus_GPa": {"PBEsol": 92, "r²SCAN": 94, "RPBE": 83}, "elastic_constants_in_PBEsol_GPa": {"C11": 192, "C12": 42, "C44": 78}}, "structure_in_PBEsol": {"point_group_within_0.04_Å": "4/mmm", "in_words": "One Rh has 8 Al at 2.75 Å and 4 Sc at 2.94 Å, and lies on a site of Al, which in the perfect crystal has 12 neighbours at a mean 2.88 Å.", "nearest_atoms_Å": ["Rh 0.00 0.00 0.00", "Al 1.94 -1.95 0.00", "Al 1.94 0.00 -1.95", "Al 1.94 0.00 1.95", "Al -1.94 -1.95 0.00", "Al -1.94 0.00 -1.95", "Al 1.94 1.95 0.00", "Al -1.94 0.00 1.95", "Al -1.94 1.95 0.00", "Sc 0.00 -2.08 -2.08", "Sc 0.00 -2.08 2.08", "Sc 0.00 2.08 -2.08", "Sc 0.00 2.08 2.08"]}, "Bader_charges_and_volumes_in_PBEsol": "Rh -2.22 e and 25.5 Å³; the perfect host's Al -0.36 e and 18.4 Å³; the perfect host's Sc +1.09 e and 12.2 Å³", "elastic_dipole_eV": {"PBEsol": [-3.5, -0.9, -0.9, 0.0, 0.0, 0.0], "r²SCAN": [-3.1, -0.9, -0.9, 0.0, 0.0, 0.0], "RPBE": [-3.0, -0.8, -0.8, 0.0, 0.0, 0.0]}, "relaxation_volume_Å3": {"PBEsol": -3.1, "r²SCAN": -2.8, "RPBE": -2.9}, "slopes_of_the_formation_energy": {"meV_per_%_of_biaxial_strain": {"(0 0 1), (0 1 0)": {"PBEsol": 41, "r²SCAN": 37, "RPBE": 35}, "(1 0 0)": {"PBEsol": 2, "r²SCAN": 5, "RPBE": 2}}, "meV_per_%_of_strain_under_uniaxial_stress": {"[1 0 0]": {"PBEsol": 32, "r²SCAN": 28, "RPBE": 28}, "[0 1 0], [0 0 1]": {"PBEsol": 1, "r²SCAN": 2, "RPBE": 1}}}, "agreement_of_the_methods": "Each of the defect's volumes and slopes has 3 methods. Of the 3 that aren't close to zero, they agree on every sign, and their range is a median 14% of the largest size.", "series_in_PBEsol": {"hydrostatic_pressure": {"volume_change_%": [-1.5, 0.0, 1.5], "pressure_GPa": [1.42, 0.0, -1.33], "defect": {"change_in_formation_energy_meV": [-26, 0, 27], "mean_distance_from_Rh_to_its_8_nearest_Al_Å": [2.74, 2.749, 2.758]}}, "biaxial_strain_on_(0 0 1)_unless_another_is_named": {"strain_%": [-2.0, -1.0, 0.0, 1.0, 2.0], "stress_GPa": [-4.75, -2.26, 0.0, 2.05, 3.88], "volume_change_per_unit_strain": 1.56, "defect": {"plane": ["(0 0 1)", "(0 0 1)", null, "(1 0 0)", "(1 0 0)"], "change_in_formation_energy_meV": [-89, -42, 0, 0, -3], "mean_distance_from_Rh_to_its_8_nearest_Al_Å": [2.718, 2.733, 2.749, 2.746, 2.742]}}, "uniaxial_stress_along_[1 0 0]_unless_another_is_named": {"strain_%": [-1.0, 0.0, 1.0], "stress_GPa": [-1.79, 0.0, 1.74], "volume_change_per_unit_strain": 0.64, "defect": {"direction": ["[1 0 0]", null, "[0 1 0]"], "change_in_formation_energy_meV": [-34, 0, 0], "mean_distance_from_Rh_to_its_8_nearest_Al_Å": [2.735, 2.749, 2.747]}}}, "run_times": ["PBEsol relaxation, in the DFT code (108 atoms): 34 s on 32 vCPUs (AMD EPYC 9755).", "PBEsol relaxation and search for lower states of the perfect supercell, in the DFT code (108 atoms): 32 s on 32 vCPUs (AMD EPYC).", "PBEsol relaxation and search for lower states, in the DFT code (108 atoms): 116 s on 32 vCPUs (AMD EPYC).", "PBEsol relaxations and searches for lower states under strain of the perfect supercell, in the DFT code, 5 runs (108 atoms): 64 to 221 s each on 32 vCPUs (AMD EPYC).", "PBEsol relaxations and searches for lower states under strain, in the DFT code, 3 runs (108 atoms): 515 to 1,063 s each on 32 vCPUs (Intel Xeon).", "r²SCAN relaxation and search for lower states of the perfect supercell, in the DFT code (108 atoms): 53 s on 32 vCPUs (AMD EPYC).", "r²SCAN relaxation and search for lower states, in the DFT code (108 atoms): 322 s on 32 vCPUs (Intel Xeon).", "RPBE relaxation and search for lower states of the perfect supercell, in the DFT code (108 atoms): 46 s on 32 vCPUs (AMD EPYC).", "RPBE relaxation and search for lower states, in the DFT code (108 atoms): 181 s on 32 vCPUs (Intel Xeon)."]}